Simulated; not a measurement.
{"formula": "Cs2HgGeS4", "space_group": "C2", "property": "refractive index and optical absorption", "method": {"name": "r²SCAN+rVV10 by independent particles, moved to HSE06's gap, without excitons, local fields, phonons or spin–orbit coupling", "program": "dft", "known_error": "In our tests on 54 crystals with direct gaps over 1.2 eV, it missed the refractive index measured below the gap by 3% on average, while Abbe numbers were about a quarter too high, and absorption near the edge was often only half the measured."}, "notes": ["If p, d or f levels of Hg form a band edge, spin–orbit coupling mixes them, which can shrink the spread between polarisations.", "The onsets share the error of HSE06's gap. In our tests on 150 semiconductors to which it gave 1 to 4 eV, HSE06 missed the measured gap by 0.3 eV on average, and was up to about 1 eV too narrow in ionic ones.", "The remaining notes are on the crystal's structure and ground state.", "The gap in r²SCAN+rVV10 is typically 20 to 30% too narrow, by our tests."], "values": {"refractive_index_at_long_wavelengths": 2.17, "electronic_permittivity": 4.69, "refractive_index_at_589_nm": 2.28, "refractive_index_at_589_nm_by_polarisation": {"along b": 2.16, "at 15° from a": 2.24, "at 26° from c": 2.42}, "birefringence_at_long_wavelengths": 0.238, "birefringence_at_589_nm": 0.264, "abbe_number": 13, "onset_of_direct_absorption_at_1_per_μm_eV": 3.26, "onset_above_band_gap_eV": 0.12, "onset_of_direct_absorption_at_10_per_μm_eV": 3.67, "direct_absorption_at_589_nm_per_μm": 0, "efficiency_of_an_ideal_solar_cell_0.5_μm_thick_by_direct_absorption_percent": 2.4}, "structure": {"cell": {"a": 10.423, "b": 8.532, "c": 7.263, "beta": 131.42}, "sites": [["Cs", "2a", 0, 0, 0], ["Cs", "2b", 0, 0.8172, 0.5], ["Hg", "2a", 0, 0.4784, 0], ["Ge", "2b", 0, 0.3034, 0.5], ["S", "4c", 0.1343, 0.4622, 0.4191], ["S", "4c", 0.2061, 0.1829, 0.8412]], "relaxed_in": "r²SCAN+rVV10", "starting_structure": "a calculated one from the Alexandria database"}, "ground_state": {"method": "r²SCAN+rVV10", "program": "dft", "energy_above_hull_meV_per_atom": 30, "magnetic_order": "none"}, "notes_on_the_results": {"notes": ["Every transition is moved up by 0.67 eV, which makes the least direct gap 3.23 eV, as in HSE06. The band gap in HSE06 is 3.14 eV, and without phonons nothing is absorbed between the two.", "The transition across r²SCAN+rVV10's least direct gap, at Γ, is allowed: its Kane energy 2|p|²/m is 1.91 eV, as a mean over polarisations. That is summed over the 2 transitions within about 0.03 eV of the lowest.", "Some polarisation reaches 1 per μm at 3.23 eV, and at 3.62 eV all of them do, a spread of 0.39 eV. The first polarisation lies at 22° from a and the last at 58° from c, 85° apart.", "Up to 10 eV, the mean ε₂, smoothed by 0.1 eV, has peaks of 3.7 at 4.1 eV, 7.1 at 5.4 eV and 6.6 at 7.0 eV.", "Sunlight (AM1.5G) offers 1.2 mA/cm² above the band gap of 3.14 eV, of which a film 500 nm thick on a mirror, with no reflection at its front, absorbs 0.9 by direct transitions. With only the radiative loss of a perfect absorber with that gap, a film's efficiency would be 2.4%."]}, "run_times": {"this_property": ["HSE06 single point with band energies (8 atoms, 45 k-points, bands at 6 k-points): 24 s on 16 vCPUs (Intel Xeon).", "r²SCAN+rVV10 single point with independent-particle optics (8 atoms, 72 k-points, 36-point k-mesh for the optics, 81 bands, k·p interpolation between the k-points): 66 s on 4 vCPUs (Intel Xeon).", "r²SCAN+rVV10 single point with independent-particle optics (8 atoms, 72 k-points, 1 k-point for the optics, 19 empty bands): 55 s on 4 vCPUs (Intel Xeon).", "Together these used 14 vCPU-minutes."]}}